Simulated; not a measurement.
{"formula": "Ba6Zn2N", "space_group": "P2_1/c", "property": "electric field gradients and quadrupole couplings", "method": {"name": "r²SCAN", "program": "dft", "known_error": "In our tests on 74 crystals, none a known magnet or with a U, 83 quadrupole couplings lay typically 10% from the measured ones, but small ones can be far off, and in four salts with nearly degenerate d orbitals Fe's Mössbauer splittings were mostly 1.6 to 3 times too large."}, "notes": ["The gradients are for atoms at rest. Vzz is the tensor's principal value of largest size. A coupling is the size of eQVzz/h, for the isotope's tabulated quadrupole moment Q (Stone, IAEA, INDC(NDS)-0833, 2021). A site's number counts its element's sites in the structure's order.", "The remaining notes are on the crystal's structure and ground state.", "r²SCAN can give a metal moments that are too large, or that the real one lacks, and can choose the wrong order."], "caution": "Some of these results are doubtful; see the notes after them.", "values": {"sites": {"Ba1": {"Vzz_1e21_V_per_m2": -10.5, "asymmetry": 0.35, "isotope": "137Ba", "quadrupole_coupling_size_MHz": 59.9, "highest_NQR_line_MHz": 30.6}, "Ba2": {"Vzz_1e21_V_per_m2": -13.4, "asymmetry": 0.59, "isotope": "137Ba", "quadrupole_coupling_size_MHz": 76.4, "highest_NQR_line_MHz": 40.3}, "Ba3": {"Vzz_1e21_V_per_m2": -10.4, "asymmetry": 0.54, "isotope": "137Ba", "quadrupole_coupling_size_MHz": 59.5, "highest_NQR_line_MHz": 31.2}, "Zn": {"Vzz_1e21_V_per_m2": null}, "N": {"Vzz_1e21_V_per_m2": -0.64, "asymmetry": 0.16, "Vzz_axis": "towards a neighbouring Ba", "isotope": "14N", "quadrupole_coupling_size_MHz": 0.318, "highest_NQR_line_MHz": 0.251}}}, "structure": {"cell": {"a": 7.861, "b": 8.459, "c": 13.383, "beta": 125.05}, "sites": [["Ba", "4e", 0.1334, 0.0206, 0.236], ["Ba", "4e", 0.2263, 0.7236, 0.049], ["Ba", "4e", 0.3345, 0.183, 0.0507], ["Zn", "4e", 0.2765, 0.0768, 0.7493], ["N", "2a", 0, 0, 0]], "relaxed_in": "r²SCAN", "starting_structure": "a calculated one from the Alexandria database"}, "ground_state": {"method": "r²SCAN", "program": "dft", "energy_above_hull_meV_per_atom": 25, "magnetic_order": "ferrimagnetic"}, "notes_on_the_results": {"notes": ["In 10²¹ V/m², Vzz comes out as −1.3 (asymmetry 0.46) at Zn. That isn't given as a value, since it changes much with the k-points.", "At Ba1, Ba2 and Ba3, a coarser mesh of k-points may change the gradient by up to a quarter, or by 0.04 × 10²¹ V/m² where it is small.", "The gradients are those of the magnetic state, whose order, uneven filling of the orbitals or slight distortion can give a site a gradient or an asymmetry that the structure's symmetry forbids. Where it makes a site's atoms differ, the largest is given. Vzz runs from −13.4 to −12.2 at Ba2 and from −1.30 to −1.02 at Zn. An NQR line leaves out the hyperfine field of that order, which would split it.", "The remaining notes are on the crystal's structure and ground state.", "In its magnetic order, a distortion shifts atoms by up to 0.02 Å, which is averaged out in the structure that is given."]}, "run_times": {"this_property": ["r²SCAN single point with electric field gradients, 2 runs (18 atoms, spin-polarised): 9.8 min (280 k-points) and 19 min (120 k-points) on 16 vCPUs.", "r²SCAN single point (18 atoms, 144 k-points, spin-polarised): 24 min on 16 vCPUs (AMD EPYC).", "Together these used 14 vCPU-hours."]}}